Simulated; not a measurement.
{"property": "hyperfine couplings of a paramagnetic defect, as ESR and ENDOR would see them", "host": "α-quartz SiO₂", "formula": "SiO2", "defect": "Hf on a site of Si next to Zr on a site of Si", "symbol": "Hf_Si–Zr_Si", "charge": 1, "spin_S": "1/2", "method": "Every coupling is calculated by DFT, and not measured, in the plane-wave PAW program VASP 6.6.1 (a patched build), with the tensors as in Szász, Hornos, Marsman and Gali (Phys. Rev. B 88, 075202). Each is under its method's name: the screened hybrid HSE06; DD-PBE0, an unscreened hybrid with a share of 1/ε∞ = 0.417 of exact exchange (with ε∞ from r²SCAN in our DFT code); the meta-GGA r²SCAN; or the GGA PBEsol. With less exact exchange a trapped carrier tends to spread further. The cell has 144 sites, on r²SCAN's lattice from our DFT code, with the Γ point alone, a cutoff of 400 eV and the PAW files Hf_sv, O, Si_GW and Zr_sv_GW. The starting structure and the spin came from an earlier search over sites, shapes and spins, in r²SCAN and HSE06 in our DFT code. HSE06 relaxed it at that spin, aiming at forces under 0.05 eV/Å. Each method was then made self-consistent at that one structure and spin, from HSE06's orbitals. The contact term includes VASP's perturbative term for the core's polarisation at O, which VASP finds with a GGA's potential in every method. It leaves out the frozen core's polarisation at Hf, Si and Zr. No quadrupole coupling is given for Hf, as the field gradient there depends too much on the PAW file or on spin–orbit coupling. The calculation is scalar-relativistic, with no spin–orbit coupling, and so has no g shift and no orbital term. It has no vibrations either. Nuclear spins, moments and abundances are from EasySpin's table, after Stone (IAEA INDC(NDS)-0658 and 0650).", "lab_check": "For nuclei other than transition-metal guests' own, the method passed its check against 73 measured couplings of 45 centres: HSE06's median error in a coupling's size was 7%, with 65 within 30%. DD-PBE0's was 7%, r²SCAN's 10% and PBEsol's 19%. HSE06's median error in 16 measured quadrupole couplings' sizes was 8%, and 58 of 71 centres had the point group of their source's model. Signs weren't checked, and many of the measured values were read from abstracts or from others' tables. Another 8 measured centres have no finished calculation.", "known_error": "In tests in HSE06 on a few centres, the largest coupling of the atom with the most spin changed by up to 7% in a cell twice as large (5 centres, in SiC, AlN, Si₃N₄ and HfO₂), by up to 3% with a higher cutoff and finer grids (9 centres), and by under 1% when relaxed further (10). In the first two of those tests, weaker couplings changed by up to 11% and 6%. All of those were at the Γ point. For five more centres in smaller cells of InGaZnO₄, In₂O₃ and ZnO, three of them at a mean-value point, the higher cutoff and finer grids changed none by over 4%. In narrower gaps the spin reaches further, and the errors are larger: for Se⁺ in Si, in PBEsol, 512 sites on a mesh changed the nearest Si's coupling by about 20%, and a weaker one by over a factor of two. Each PAW file was tested on a few small radicals or free ions, against all-electron X2C in PySCF in the same functional, with the coupling's operator by our own code. Each isotope below has VASP's error in a for the worst test with s-like spin, and for the worst with pure p or d spin, whose a comes from polarisation alone, where there was such a test. Those errors are percentages of the all-electron HSE06 value, and a positive one lies on the side away from zero. With p or d spin, much of r²SCAN's and PBEsol's difference from HSE06 in a is this error in the core's treatment, so b and the atoms' spins compare the functionals more fairly. The field gradients weren't tested in that way. Quadrupole couplings of B, Zn, Ga, Ge and In may be somewhat off. Searching 61 defects again, with three times the random moves, found a lower state at 7 of their 183 stable charges (4%).", "definitions": "Couplings are for H = S·A·I, with the state's whole spin S, and include the sign of the isotope's magnetic moment. The isotropic part a is the contact term. The axial part b is half of the dipolar principal value of largest size, so an axial tensor has a + 2b along its axis and a − b across it. At g = 2, 28.0 MHz splits a line by 1 mT. Vzz is the electric field gradient's principal value of largest size, and η is |Vxx − Vyy|/|Vzz|. In the methods other than HSE06, b and Vzz are from the principal values whose axes lie nearest to HSE06's. An atom's spin is the net spin, in electrons, of all the space that is nearer to it than to any other atom, so a vacancy's is shared among its neighbours. The parts by angular momentum are those within its PAW sphere, which misses much of a diffuse orbital and can take in some of a neighbour's. Places are in Å from the defect's middle. They and the axes are in the Cartesian frame of the primitive cell below. A small v is a vacancy.", "notes": ["A small a of Zr is rough, and wasn't used in finding the point group. The couplings were calculated with VASP's fine grid doubled. "], "structure_in_HSE06": {"in_words": "One Hf lies 0.40 Å from a 4-fold site of Si, with 4 O at 1.90 to 2.08 Å. One Zr lies between the sites, with 6 O at 1.90 to 2.82 Å. A 4-fold site of Si is empty, 2.72 Å from the Hf and 1.13 Å from the Zr. Those two atoms are 3.79 Å apart.", "atoms_as_element_x_y_z_spin": ["Hf 0.43 1.68 1.29 0.00", "Zr -0.15 -1.31 -0.96 -0.02", "O -0.79 0.22 0.48 0.89", "O 1.53 -0.35 -0.76 0.00", "O 1.57 2.57 0.05 0.01", "O -0.79 -2.31 0.53 0.04", "O 1.62 1.14 2.68 0.00", "O -0.54 3.05 2.19 0.00", "O -1.33 -0.12 -1.92 0.06"]}, "spin_on_all_atoms_by_element": {"HSE06": {"Hf": 0.0, "O": 1.02, "Si": 0.0, "Zr": -0.02}, "DD-PBE0": {"Hf": 0.0, "O": 1.02, "Si": 0.0, "Zr": -0.02}, "r²SCAN": {"Hf": -0.01, "O": 1.03, "Si": 0.0, "Zr": -0.02}, "PBEsol": {"Hf": 0.0, "O": 1.02, "Si": 0.0, "Zr": -0.02}}, "isotopes": {"¹⁷⁷Hf": {"I": "7/2", "γ/2π_MHz/T": 1.728, "Q_barn": 3.37, "natural_abundance_percent": 18.6, "tests_on_radicals": {"with pure d spin": "none", "with s-like spin": {"all_electron_a_in_HSE06_MHz": 511, "VASP's_error_percent": {"HSE06": 10, "r²SCAN": 10, "PBEsol": 12}}, "VASP's_error_in_b_in_HSE06_percent": -7}}, "⁹¹Zr": {"I": "5/2", "γ/2π_MHz/T": -3.975, "Q_barn": -0.176, "natural_abundance_percent": 11.22, "tests_on_radicals": {"with pure d spin": {"all_electron_a_in_HSE06_MHz": 241, "VASP's_error_percent": {"HSE06": 16, "r²SCAN": 58}}, "with s-like spin": {"all_electron_a_in_HSE06_MHz": -255, "VASP's_error_percent": {"HSE06": -12, "r²SCAN": -9, "PBEsol": -10}}, "VASP's_error_in_b_in_HSE06_percent": 0}}, "¹⁷O": {"I": "5/2", "γ/2π_MHz/T": -5.774, "Q_barn": -0.0256, "natural_abundance_percent": 0.038, "tests_on_radicals": {"with s-like spin": {"all_electron_a_in_HSE06_MHz": -275, "VASP's_error_percent": {"HSE06": 3, "r²SCAN": 15, "PBEsol": 6}}, "with pure p spin": {"all_electron_a_in_HSE06_MHz": -58.8, "VASP's_error_percent": {"HSE06": 5, "r²SCAN": 69, "PBEsol": 19}}, "VASP's_error_in_b_in_HSE06_percent": 2}}, "²⁹Si": {"I": "1/2", "γ/2π_MHz/T": -8.465, "natural_abundance_percent": 4.6832, "tests_on_radicals": {"with s-like spin": {"all_electron_a_in_HSE06_MHz": -416, "VASP's_error_percent": {"HSE06": 1, "r²SCAN": -5, "PBEsol": 2}}, "with pure p spin": {"all_electron_a_in_HSE06_MHz": -145, "VASP's_error_percent": {"HSE06": 3, "r²SCAN": -15, "PBEsol": 8}}, "VASP's_error_in_b_in_HSE06_percent": -1}}}, "about_the_shells": "No symmetry was imposed on the runs. The approximate point group has those of the crystal's operations that keep the nearby atoms within 0.07 Å (0.2 Å in a flexible network, if its bonds match), and the main spins and their couplings within 15%, in HSE06 or on a mesh if one was run. Spins and tensors are averaged over it, since the supercell and its k-point often have less symmetry than the defect. Where they split like nuclei by more than that, the group found is too low. A shell is the nuclei of one element that lie about as far from the defect's middle and whose principal values match within about 5% of the largest, by symmetry or by chance. Its values are their mean, and its place, neighbours and axis are those of one of them. Only the defect's own atoms, those with the most spin and the most strongly coupled are given, and none that lies nearly as close to the defect's image in the next cell. The values are for one frozen structure, whose spin can be gathered on fewer atoms than ESR finds. A real centre that hops or tunnels between like distortions shows their average, and one on another of the host's sites may differ.", "approximate_point_group": "C1", "shells": [{"nucleus": "¹⁷⁷Hf", "count": 1, "role": "the defect's own", "place_Å": "0.43 1.68 1.29", "from_the_nearest_atom_with_the_most_spin_Å": 2.08, "neighbours": "4 O at 1.90 to 2.08 Å", "spin_on_each_atom": {"HSE06": -0.003, "DD-PBE0": -0.002, "r²SCAN": -0.006, "PBEsol": -0.004}, "spin_in_its_sphere_in_HSE06": {"s": -0.001, "p": 0.001, "d": -0.009}, "isotropic_a_MHz": {"HSE06": -26.1, "DD-PBE0": -28.9, "r²SCAN": -25.9, "PBEsol": -21.4}, "axial_b_MHz": {"HSE06": 4.33, "DD-PBE0": 4.19, "r²SCAN": 4.33, "PBEsol": 4.44}, "principal_values_in_HSE06_MHz": [-31.2, -29.7, -17.4], "axis_of_b_in_HSE06": "0.14 -0.65 0.75"}, {"nucleus": "⁹¹Zr", "count": 1, "role": "the defect's own", "place_Å": "-0.15 -1.31 -0.96", "from_the_nearest_atom_with_the_most_spin_Å": 2.19, "neighbours": "6 O at 1.90 to 2.82 Å", "spin_on_each_atom": {"HSE06": -0.02, "DD-PBE0": -0.019, "r²SCAN": -0.02, "PBEsol": -0.016}, "spin_in_its_sphere_in_HSE06": {"s": -0.004, "p": -0.001, "d": -0.015}, "isotropic_a_MHz": {"HSE06": 18.3, "DD-PBE0": 18.2, "r²SCAN": 17.5, "PBEsol": 18.6}, "axial_b_MHz": {"HSE06": -0.26, "DD-PBE0": -0.25, "r²SCAN": -0.22, "PBEsol": -0.17}, "principal_values_in_HSE06_MHz": [18.7, 18.3, 17.7], "quadrupole_coupling_eQVzz/h_MHz": {"HSE06": -64.2, "DD-PBE0": -64.9, "r²SCAN": -63.0, "PBEsol": -62.2}, "η_in_HSE06": 0.51}, {"nucleus": "¹⁷O", "count": 1, "role": "the one with the most spin in HSE06", "place_Å": "-0.79 0.22 0.48", "neighbours": "1 Hf at 2.08 Å and 1 Zr at 2.19 Å", "spin_on_each_atom": {"HSE06": 0.891, "DD-PBE0": 0.933, "r²SCAN": 0.839, "PBEsol": 0.727}, "spin_in_its_sphere_in_HSE06": {"s": 0.012, "p": 0.697}, "isotropic_a_MHz": {"HSE06": -40.5, "DD-PBE0": -51.9, "r²SCAN": -90.6, "PBEsol": -22.0}, "core's_part_of_a_in_HSE06_MHz": 110, "axial_b_MHz": {"HSE06": -129, "DD-PBE0": -133, "r²SCAN": -122, "PBEsol": -104}, "principal_values_in_HSE06_MHz": [-298, 89.0, 87.1], "axis_of_b_in_HSE06": "0.19 -0.58 0.79", "quadrupole_coupling_eQVzz/h_MHz": {"HSE06": -15.2, "DD-PBE0": -15.9, "r²SCAN": -14.3, "PBEsol": -11.8}, "η_in_HSE06": 0.24}, {"nucleus": "¹⁷O", "count": 1, "place_Å": "-1.33 -0.12 -1.92", "from_the_nearest_atom_with_the_most_spin_Å": 2.48, "neighbours": "1 Si at 1.62 Å and 1 Zr at 1.93 Å", "spin_on_each_atom": {"HSE06": 0.063, "DD-PBE0": 0.042, "r²SCAN": 0.085, "PBEsol": 0.12}, "spin_in_its_sphere_in_HSE06": {"s": 0.003, "p": 0.057}, "isotropic_a_MHz": {"HSE06": -18.9, "DD-PBE0": -18.8, "r²SCAN": -23.6, "PBEsol": -16.0}, "core's_part_of_a_in_HSE06_MHz": 9.28, "axial_b_MHz": {"HSE06": -11.4, "DD-PBE0": -8.21, "r²SCAN": -14.9, "PBEsol": -19.4}, "principal_values_in_HSE06_MHz": [-41.8, -7.75, -7.24], "axis_of_b_in_HSE06": "0.10 0.48 0.87", "quadrupole_coupling_eQVzz/h_MHz": {"HSE06": -2.63, "DD-PBE0": -2.85, "r²SCAN": -2.32, "PBEsol": -2.13}, "η_in_HSE06": 0.1}, {"nucleus": "¹⁷O", "count": 1, "place_Å": "-0.79 -2.31 0.53", "from_the_nearest_atom_with_the_most_spin_Å": 2.52, "neighbours": "1 Si at 1.62 Å and 1 Zr at 1.90 Å", "spin_on_each_atom": {"HSE06": 0.04, "DD-PBE0": 0.029, "r²SCAN": 0.05, "PBEsol": 0.067}, "spin_in_its_sphere_in_HSE06": {"s": 0.001, "p": 0.037}, "isotropic_a_MHz": {"HSE06": -6.37, "DD-PBE0": -7.55, "r²SCAN": -8.04, "PBEsol": -3.56}, "core's_part_of_a_in_HSE06_MHz": 6.05, "axial_b_MHz": {"HSE06": -7.56, "DD-PBE0": -6.0, "r²SCAN": -9.15, "PBEsol": -11.0}, "principal_values_in_HSE06_MHz": [-21.5, 1.39, 0.98], "axis_of_b_in_HSE06": "0.16 0.94 0.30", "quadrupole_coupling_eQVzz/h_MHz": {"HSE06": -2.69, "DD-PBE0": -2.84, "r²SCAN": -2.4, "PBEsol": -2.28}, "η_in_HSE06": 0.35}, {"nucleus": "²⁹Si", "count": 1, "place_Å": "-2.90 -0.20 -2.32", "from_the_nearest_atom_with_the_most_spin_Å": 3.53, "neighbours": "4 O at 1.59 to 1.63 Å", "spin_on_each_atom": {"HSE06": 0.0, "DD-PBE0": 0.0, "r²SCAN": 0.0, "PBEsol": 0.0}, "spin_in_its_sphere_in_HSE06": {"d": 0.001}, "isotropic_a_MHz": {"HSE06": 2.8, "DD-PBE0": 1.97, "r²SCAN": 4.3, "PBEsol": 5.35}, "axial_b_MHz": {"HSE06": -0.38, "DD-PBE0": -0.34, "r²SCAN": -0.4, "PBEsol": -0.48}, "principal_values_in_HSE06_MHz": [3.36, 3.01, 2.04], "axis_of_b_in_HSE06": "0.89 0.06 0.45"}, {"nucleus": "²⁹Si", "count": 1, "place_Å": "-1.92 -2.63 1.65", "from_the_nearest_atom_with_the_most_spin_Å": 3.28, "neighbours": "4 O at 1.60 to 1.62 Å", "spin_on_each_atom": {"HSE06": 0.0, "DD-PBE0": 0.0, "r²SCAN": 0.0, "PBEsol": 0.0}, "isotropic_a_MHz": {"HSE06": 1.47, "DD-PBE0": 1.31, "r²SCAN": 1.88, "PBEsol": 1.88}, "axial_b_MHz": {"HSE06": -0.43, "DD-PBE0": -0.44, "r²SCAN": -0.42, "PBEsol": -0.38}, "principal_values_in_HSE06_MHz": [1.98, 1.83, 0.61], "axis_of_b_in_HSE06": "0.37 0.87 -0.33"}, {"nucleus": "²⁹Si", "count": 1, "place_Å": "2.25 -0.17 3.36", "from_the_nearest_atom_with_the_most_spin_Å": 4.21, "neighbours": "4 O at 1.61 Å", "spin_on_each_atom": {"HSE06": 0.0, "DD-PBE0": 0.0, "r²SCAN": 0.0, "PBEsol": 0.0}, "isotropic_a_MHz": {"HSE06": -0.73, "DD-PBE0": -0.71, "r²SCAN": -0.62, "PBEsol": -0.13}, "axial_b_MHz": {"HSE06": -0.26, "DD-PBE0": -0.24, "r²SCAN": -0.27, "PBEsol": -0.27}, "principal_values_in_HSE06_MHz": [-1.25, -0.57, -0.38], "axis_of_b_in_HSE06": "0.65 -0.40 0.65"}], "agreement_between_methods": {"about": "Each is against HSE06. The overlap is 1 − Σ|s − s′|/Σ(|s| + |s′|) over all atoms, and is 1 where their spins are the same. The counts and the mean are over the shells above that have a principal value of 5 MHz or more in HSE06, and the mean is of the changes' sizes, in the principal value whose axis lies nearest to that of HSE06's largest.", "DD-PBE0": {"overlap_of_the_atoms'_spins": 0.96, "shells_with_the_same_sign_of_a": "5 of 5", "same_strongest_shell": true, "mean_change_in_the_largest_principal_value_percent": 8}, "r²SCAN": {"overlap_of_the_atoms'_spins": 0.95, "shells_with_the_same_sign_of_a": "5 of 5", "same_strongest_shell": true, "mean_change_in_the_largest_principal_value_percent": 14}, "PBEsol": {"overlap_of_the_atoms'_spins": 0.84, "shells_with_the_same_sign_of_a": "5 of 5", "same_strongest_shell": true, "mean_change_in_the_largest_principal_value_percent": 18}}, "host_crystal": {"space_group": "P3_221", "primitive_cell_Å": ["4.9192 0.0000 0.0000", "-2.4596 4.2602 0.0000", "0.0000 0.0000 5.4160"], "supercell_matrix": [[-2, 1, 0], [-2, -3, 0], [2, 1, 2]], "nearest_image_Å": 13}, "run_times": ["a rough start in PBEsol or PBEsol+U, an HSE06 relaxation, and the couplings in HSE06 and then in the three other methods, in VASP (144 atoms): 9,033 s on 16 vCPUs (AMD EPYC)."]}